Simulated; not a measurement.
{"formula": "CrIrBr6", "space_group": "C2", "property": "Mössbauer parameters", "of": {"nucleus": "193Ir"}, "method": {"name": "r²SCAN+rVV10", "program": "dft", "known_error": "These runs use the DFT code's usual PAW data, as the ground state did."}, "notes": ["The hyperfine field rests on the calculated magnetic order, leaves out its orbital and dipolar parts, which can be as large, and isn't given as a value. It has hardly been tested at this nucleus, and may be several times off.", "Spin–orbit coupling is left out, which can move the gradients at and beside Ir. In our tests it moved some heavy elements' by next to nothing, and Bi's in Bi₂Se₃ by over half.", "The gradients are those of the magnetic state, whose order, uneven filling of the orbitals or slight distortion can give a site a gradient or an asymmetry that the structure's symmetry forbids.", "The remaining notes are on the crystal's structure and ground state.", "In our tests on five chlorides and bromides, the gap in r²SCAN with a U was up to 1.5 eV too narrow.", "r²SCAN+U+rVV10 can choose the wrong magnetic order, or give one to a crystal that really has none."], "caution": "The crystal's structure or ground state is in some doubt; see the notes after the results.", "structure": {"cell": {"a": 6.315, "b": 10.933, "c": 6.427, "beta": 108.22}, "sites": [["Cr", "2a", 0, 0, 0], ["Ir", "2a", 0, 0.6668, 0], ["Br", "4c", 0.2245, 0.8321, 0.2354], ["Br", "4c", 0.2496, 0.6594, 0.767], ["Br", "4c", 0.2534, 0.0085, 0.7669]], "relaxed_in": "r²SCAN+U+rVV10 (U = 1 eV on Cr)", "starting_structure": "a calculated one from the Open Quantum Materials Database"}, "values": {"sites": {"Ir": {"isomer_shift_mm_per_s": -1.87, "quadrupole_splitting_mm_per_s": 0.15, "Vzz_1e21_V_per_m2": 0.93, "asymmetry": 0.46, "Vzz_axis": "at 50° to its shortest bond (to Br)", "contact_hyperfine_field_T": null}}}, "ground_state": {"method": "r²SCAN+U+rVV10", "program": "dft", "energy_above_hull_meV_per_atom": 7, "magnetic_order": "ferromagnetic", "kind_of_order_is_decided_in_this_method": false}, "notes_on_the_results": {"notes": ["The parameters are for atoms at rest. Velocities are for the γ ray of 73 keV. They are calculated without the U, on the structure and in the magnetic order that r²SCAN+U+rVV10 gave. The splitting has the sign of eQVzz, for the ground level's tabulated quadrupole moment Q of +751 mb (Stone, IAEA, INDC(NDS)-0833, 2021).", "At Ir the calculation gives a contact hyperfine field of +22.3 T, counted as positive along the crystal's net spin moment.", "By Löwdin's projections in the DFT code, Ir's d orbitals hold 7.81 electrons, and dxy + dx²−y² − (dxz + dyz)/2 − dz² is +0.01, with z along the axis of Vzz. These counts move charge from anions to cations, so they compare only between sites with like neighbours, and to about 0.03 electron. A positive imbalance makes Vzz more positive, but uneven p orbitals, which aren't counted, often outweigh it.", "The isomer shift is against Ir metal, from the density at the nucleus by a straight line that is fitted to the measured shifts of 7 sites. So few sites make the known error itself unsure, and five of them are complex ions, which we calculated in salts of our own choice.", "The remaining notes are on the crystal's structure and ground state.", "The magnetic order is undecided, since the lowest states are too close to rank with confidence.", "The gap depends on the order: in r²SCAN+U+rVV10 and on the same k-points, another state, with opposed spins and no net moment, has a gap that is 0.14 eV wider."]}, "run_times": {"this_property": ["r²SCAN+rVV10 single point with electric field gradients (8 atoms, 192 k-points, spin-polarised): 54 s on 4 vCPUs (Intel Xeon).", "r²SCAN+rVV10 single point (8 atoms, 45 k-points, spin-polarised): 19 s on 4 vCPUs (Intel Xeon).", "r²SCAN+rVV10 single point (8 atoms, 192 k-points, spin-polarised): 17 s on 16 vCPUs (Intel Xeon).", "r²SCAN+rVV10 single point (8 atoms, 192 k-points, spin-polarised): 46 s on 16 vCPUs (Intel Xeon).", "Together these used 22 vCPU-minutes."]}}